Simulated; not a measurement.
{"material": "amorphous Sb₂₃Ge₁₄Se₆₃", "nominal_atomic_percent": {"Ge": 14.0, "Sb": 23.0, "Se": 63.0}, "how_its_cells_were_made": "A learned potential (a NEP) cooled 6 melts of about 100 atoms (starting temperature 1200 K) at 0.7 K/ps, under 0.3 GPa, and another, PET-MAD, annealed them. VASP, in r²SCAN+rVV10 without spin, then relaxed each glass's atoms and volume at 0 K. The melts were cooled under a load, which was chosen to bring six trial glasses near their measured densities. So fast a quench leaves more disorder than a real glass has, and the composition may really crystallise or unmix.", "cell": "Number 4 of 6. One cell's values scatter about the glass's.", "atoms_in_the_cell": {"Ge": 14, "Sb": 24, "Se": 65}, "structure": {"method": "A learned potential's quench, last relaxed in r²SCAN+rVV10 by our DFT code.", "cubic_cell_side_angstrom": 14.651, "positions_angstrom": {"Ge": [[2.08, 11.51, 12.5], [10.68, 2.88, 5.48], [4.07, 12.8, 6.07], [9.12, 1.91, 13.38], [14.19, 6.31, 14.54], [6.68, 11.68, 3.86], [1.77, 8.29, 14.06], [8.66, 8.75, 13.08], [14.0, 12.91, 10.52], [3.06, 14.61, 13.66], [13.51, 1.0, 3.71], [6.3, 8.19, 10.65], [8.69, 11.82, 0.49], [11.38, 11.42, 8.49]], "Sb": [[9.73, 11.48, 5.35], [14.55, 0.1, 0.28], [12.21, 10.63, 0.14], [12.4, 4.36, 8.38], [12.51, 4.97, 3.11], [1.97, 6.08, 7.62], [1.55, 5.62, 11.36], [12.99, 8.63, 2.68], [13.7, 8.0, 6.53], [6.96, 1.87, 6.99], [5.63, 6.19, 7.7], [7.86, 6.7, 3.58], [6.6, 1.71, 10.63], [6.4, 14.45, 1.19], [10.92, 0.13, 8.73], [12.84, 2.34, 11.75], [2.15, 1.78, 4.9], [2.78, 2.47, 9.37], [4.32, 5.64, 3.72], [1.44, 11.74, 8.62], [12.94, 12.21, 3.84], [7.04, 3.9, 0.97], [10.89, 8.2, 10.01], [3.23, 2.76, 1.04]], "Se": [[7.73, 3.37, 8.96], [6.65, 12.52, 14.11], [4.25, 1.95, 3.31], [8.78, 10.55, 11.49], [4.94, 1.45, 14.02], [11.72, 14.37, 2.89], [6.61, 7.57, 12.91], [12.97, 6.62, 9.56], [12.59, 13.19, 7.45], [1.34, 14.09, 9.76], [4.63, 4.96, 0.7], [8.48, 6.01, 1.14], [3.39, 0.36, 6.65], [8.65, 9.44, 0.74], [6.37, 13.2, 5.62], [11.52, 7.11, 4.25], [12.0, 5.92, 0.72], [2.68, 10.4, 14.53], [9.3, 0.98, 5.94], [7.97, 6.86, 9.56], [12.98, 2.19, 5.76], [3.92, 13.02, 12.19], [9.41, 12.68, 8.97], [14.59, 9.48, 4.54], [8.73, 0.97, 0.88], [6.5, 14.61, 8.69], [12.54, 10.28, 10.21], [14.59, 12.44, 12.93], [4.7, 11.62, 2.56], [14.24, 8.2, 13.08], [0.63, 14.21, 4.35], [6.65, 10.53, 10.48], [1.19, 8.68, 7.78], [1.16, 7.13, 1.47], [10.97, 3.4, 10.35], [3.85, 7.17, 6.0], [10.76, 9.73, 6.95], [4.36, 7.79, 9.41], [1.27, 1.34, 12.97], [0.4, 4.41, 13.46], [12.14, 14.44, 11.16], [11.03, 10.61, 2.99], [8.67, 0.44, 11.59], [8.39, 12.91, 2.72], [14.42, 2.37, 2.0], [7.78, 3.85, 13.06], [2.27, 13.97, 1.14], [10.32, 3.54, 3.23], [3.39, 3.64, 7.06], [3.99, 11.58, 8.08], [10.67, 12.63, 14.17], [0.13, 5.66, 5.88], [7.67, 7.81, 7.4], [14.14, 11.66, 1.56], [0.41, 3.39, 9.62], [7.81, 9.78, 4.68], [1.93, 10.08, 10.66], [10.24, 4.78, 6.84], [6.59, 4.5, 4.32], [5.56, 7.79, 2.98], [3.7, 4.17, 11.15], [3.23, 11.31, 4.37], [3.28, 7.1, 12.78], [10.65, 7.54, 12.56], [11.39, 2.3, 13.94]]}}, "density": {"method": "The volume that VASP's r²SCAN+rVV10 gave after the learned potential's quench.", "known_error": "It was about 4% under the measured density in 32 chalcogenide glasses and films.", "g_per_cm3": 4.79}, "thermal_conductivity": {"method": "Calculated by the harmonic theory of Allen and Feldman, in r²SCAN+rVV10 without spin, by our plane-wave PAW DFT code. That relaxed the cell's atoms again at its volume, to 0.003 eV/Å, and found its force constants by perturbation theory, at 300 eV and Γ. They were interpolated to 4×4×4 wavevectors, with the long-ranged forces of the Born charges. A mode's diffusivity sums its couplings to the others by the heat flux, and we gave that sum's delta function a Gaussian's standard deviation of 0.34 meV, which is four spacings of the lower half of the modes. The modes have Bose–Einstein statistics, and the structure is frozen at every temperature. Anharmonicity, the long free paths of sound waves, any electrons' heat and a film's interfaces are left out.", "known_error": "It usually reads low, and it failed its check on changes. For about 35 chalcogenide glasses and films at room temperature, it gave a median of about 0.75 of the measured value, and 0.6 to 1.15 for eight in ten. Most bulk selenides read about 0.7, as did Ge₂Sb₂Te₅, the best-measured film, while one laboratory's films and two Te-rich glasses mostly read high. It followed the changes among bulk Ge–Ga–Se glasses, but among like tellurides it did worse than assuming none. Other temperatures are unchecked, and many such glasses soften or crystallise below 600 K.", "at_300_k_w_per_m_k": 0.152, "along_x_y_and_z_at_300_k_w_per_m_k": [0.141, 0.16, 0.155], "by_temperature_w_per_m_k": {"100 K": 0.138, "150 K": 0.146, "200 K": 0.149, "250 K": 0.151, "300 K": 0.152, "400 K": 0.153, "500 K": 0.153, "600 K": 0.154}}, "dielectric_response": {"method": "Perturbation theory in r²SCAN+rVV10 by our DFT code, on one shifted k-point, with the ions' part from the harmonic modes at Γ. One soft mode can dominate that part in a cell.", "known_error": "These weren't checked against measurements, and defect levels in a quenched cell's gap can inflate them. In 99 chalcogenide cells the electronic constant was a median 6% above that of a method in VASP, and the static one 9%. In this cell, the program warned that the k-points may be too few for this response.", "electronic_dielectric_constant": 9.2, "static_dielectric_constant": 20.0, "mean_born_charges_e": {"Ge": 2.44, "Sb": 2.9, "Se": -1.6}}, "run_times": ["r²SCAN+rVV10 relaxation, perturbation theory with a field and Allen–Feldman sums in our DFT code (103 atoms): 1,177 s on 16 vCPUs (AMD EPYC)."]}